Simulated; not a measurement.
{"formula": "Hf7ZrO16", "space_group": "P1", "property": "phonon spectrum", "method": {"name": "harmonic phonons by finite displacements in r²SCAN", "program": "The DFT code for the forces and phonopy 4.13 for the interpolation, with our own scripts for the force constants and sums", "known_error": "In our tests of r²SCAN on insulators without moments, the highest optical frequency at Γ, without any longitudinal shift, was typically 1.3% from the measured one (91 crystals) and the entropy at 298 K 1.2% (62), with nine in ten within about 6 and 4%, but one soft polar mode was 30% too low."}, "notes": ["The force constants are from frozen waves at 8 distinct wavevectors, on a superlattice that is at least 14 Å across.", "The LO–TO splitting is from Born charges and ε∞ found by perturbation theory with r²SCAN.", "The optical frequencies at Γ are without the shift of the longitudinal modes.", "The sums over the modes are given whether or not the crystal survives to each temperature, and leave out anharmonicity and thermal expansion.", "An instability between the calculated wavevectors could be missed, as could a weak one to a uniform strain.", "The Debye temperature is that of a Debye spectrum with the same mean frequency, and can lie far from the usual one, which rests on the sound waves.", "The dispersion's lines are in the reciprocal axes of the conventional cell, and run from Γ up to the wave that doubles the primitive cell. A point with * is interpolated, which is least sure for the lowest branches, and can make a real mode imaginary. At ζ = 0 the longitudinal modes have their shift for that direction.", "Wavevectors q are in the reciprocal axes of the conventional cell.", "The values leave out spin–orbit coupling.", "The remaining notes are on the crystal's structure and ground state.", "The gap in r²SCAN is typically 20 to 30% too narrow, by our tests."], "structure": {"cell": {"a": 7.137, "b": 7.146, "c": 7.276, "alpha": 119.25, "beta": 119.16, "gamma": 90.33}, "sites": [["Hf", "1a", 0, 0, 0], ["Hf", "1a", 0.0167, 0.0165, 0.4999], ["Hf", "1a", 0.0326, 0.5323, 0.5653], ["Hf", "1a", 0.0493, 0.5493, 0.065], ["Hf", "1a", 0.4997, 0.4991, 0.0001], ["Hf", "1a", 0.5324, 0.0313, 0.5646], ["Hf", "1a", 0.5497, 0.0486, 0.0646], ["Zr", "1a", 0.5174, 0.5161, 0.5013], ["O", "1a", 0.0004, 0.8604, 0.6645], ["O", "1a", 0.1216, 0.3709, 0.7642], ["O", "1a", 0.1782, 0.928, 0.3012], ["O", "1a", 0.1861, 0.5481, 0.398], ["O", "1a", 0.3207, 0.1787, 0.1639], ["O", "1a", 0.3693, 0.7268, 0.8975], ["O", "1a", 0.389, 0.1384, 0.8005], ["O", "1a", 0.4096, 0.6602, 0.2634], ["O", "1a", 0.5011, 0.359, 0.6654], ["O", "1a", 0.6224, 0.8726, 0.7653], ["O", "1a", 0.6784, 0.4272, 0.2992], ["O", "1a", 0.6877, 0.0481, 0.3991], ["O", "1a", 0.8202, 0.6811, 0.1643], ["O", "1a", 0.8688, 0.2279, 0.8988], ["O", "1a", 0.8918, 0.6402, 0.802], ["O", "1a", 0.9104, 0.1598, 0.2646]], "relaxed_in": "r²SCAN", "starting_structure": "an ordered model of a disordered alloy, made by putting other elements into a structure from the Materials Project or the Crystallography Open Database and relaxing it with the learned potential PET-OMat"}, "values": {"has_imaginary_modes": false, "highest_frequency_cm-1": 789, "optical_frequencies_at_gamma_cm-1": [105, 105, 106, 111, 115, 115, 118, 120, 125, 129, 136, 142, 151, 158, 163, 220, 224, 227, 229, 232, 250, 260, 271, 277, 292, 296, 296, 300, 309, 314, 324, 326, 335, 376, 380, 383, 386, 386, 387, 393, 408, 459, 468, 470, 473, 473, 484, 486, 498, 500, 503, 505, 528, 542, 543, 546, 546, 552, 583, 595, 635, 657, 681, 695, 698, 699, 699, 701, 739], "highest_longitudinal_frequency_at_gamma_cm-1": 789, "frequencies_at_zone_boundary_cm-1": {"q = (0, 1/2, 0)": [78, 81, 84, 87, 114, 116, 120, 122, 123, 131, 137, 141, 151, 153, 160, 167, 172, 195, 198, 204, 211, 220, 226, 243, 246, 257, 268, 276, 285, 289, 304, 307, 351, 353, 356, 357, 371, 373, 388, 389, 396, 399, 412, 413, 417, 420, 459, 462, 473, 474, 498, 499, 507, 510, 533, 535, 552, 554, 575, 578, 594, 595, 610, 612, 662, 664, 697, 698, 713, 717, 745, 747], "q = (0, 1/2, 1/2)": [78, 81, 84, 87, 112, 116, 120, 122, 127, 128, 136, 139, 151, 157, 159, 166, 172, 193, 199, 208, 214, 217, 232, 237, 245, 260, 266, 275, 283, 285, 304, 309, 351, 353, 357, 362, 370, 372, 388, 391, 396, 398, 410, 411, 416, 420, 463, 463, 472, 475, 495, 496, 508, 509, 534, 536, 550, 554, 576, 579, 593, 593, 611, 613, 661, 663, 698, 698, 715, 717, 745, 746], "q = (1/2, 0, 1/2)": [78, 81, 84, 88, 113, 115, 119, 122, 126, 130, 137, 142, 150, 151, 159, 165, 172, 190, 199, 206, 213, 222, 237, 238, 252, 257, 267, 271, 283, 285, 303, 307, 352, 354, 357, 359, 369, 371, 389, 391, 399, 401, 409, 411, 417, 419, 460, 462, 473, 475, 495, 496, 509, 510, 533, 535, 552, 554, 577, 580, 590, 593, 612, 613, 663, 665, 695, 697, 716, 717, 745, 746], "q = (1/2, 0, 0)": [78, 80, 85, 87, 112, 115, 120, 121, 125, 131, 139, 143, 151, 154, 159, 163, 174, 194, 198, 203, 218, 220, 227, 232, 256, 263, 265, 273, 284, 284, 304, 306, 352, 352, 357, 360, 372, 375, 386, 388, 397, 400, 410, 411, 418, 419, 461, 464, 474, 475, 497, 498, 507, 509, 533, 536, 551, 553, 576, 579, 593, 595, 611, 613, 661, 662, 695, 699, 715, 717, 745, 746], "q = (1/2, 1/2, 1/2)": [80, 93, 103, 106, 107, 107, 114, 117, 126, 148, 152, 153, 154, 164, 180, 185, 186, 186, 188, 197, 200, 200, 224, 233, 236, 254, 269, 281, 284, 286, 289, 293, 298, 326, 336, 368, 377, 383, 384, 386, 387, 402, 439, 440, 442, 444, 447, 472, 479, 493, 495, 496, 497, 511, 514, 536, 543, 563, 576, 576, 577, 579, 579, 623, 668, 698, 700, 702, 703, 704, 729, 787], "q = (0, 0, 1/2)": [84, 86, 99, 99, 103, 105, 111, 114, 133, 136, 137, 145, 160, 166, 179, 183, 185, 193, 195, 199, 202, 220, 224, 226, 239, 248, 271, 275, 279, 283, 288, 290, 344, 346, 348, 351, 379, 381, 387, 388, 399, 400, 420, 421, 432, 435, 463, 467, 478, 482, 493, 495, 497, 498, 534, 537, 542, 546, 560, 562, 590, 592, 634, 636, 677, 679, 681, 681, 724, 726, 737, 738], "q = (1/2, 1/2, 0)": [87, 88, 89, 89, 94, 96, 122, 123, 128, 129, 134, 139, 168, 171, 176, 187, 191, 194, 198, 200, 202, 218, 224, 225, 237, 245, 260, 263, 271, 275, 307, 309, 318, 321, 345, 348, 383, 385, 387, 389, 390, 391, 421, 424, 445, 447, 456, 458, 469, 472, 488, 492, 499, 501, 515, 516, 578, 579, 583, 585, 586, 587, 612, 614, 671, 673, 678, 684, 718, 721, 745, 746]}, "dispersion_cm-1": {"(ζ, 0, 0)": {"ζ = 0": [0, 0, 0, 105, 105, 106, 111, 115, 115, 119, 120, 125, 130, 136, 143, 151, 159, 167, 220, 225, 228, 229, 242, 255, 261, 271, 291, 292, 296, 297, 300, 309, 317, 325, 326, 354, 376, 383, 385, 386, 386, 389, 408, 447, 468, 470, 473, 473, 483, 485, 498, 500, 503, 505, 523, 541, 543, 546, 546, 551, 583, 591, 626, 657, 671, 681, 695, 699, 699, 699, 701, 761], "ζ = 1/4*": [46, 48, 83, 97, 103, 109, 114, 118, 122, 125, 130, 133, 136, 144, 149, 152, 172, 178, 209, 215, 219, 227, 241, 246, 260, 267, 276, 284, 288, 292, 295, 312, 325, 332, 350, 359, 375, 380, 381, 384, 393, 396, 410, 427, 443, 451, 461, 478, 479, 487, 491, 493, 508, 516, 518, 523, 547, 555, 570, 577, 580, 589, 616, 638, 664, 673, 690, 698, 707, 710, 726, 757], "ζ = 1/2": [78, 80, 85, 87, 112, 115, 120, 121, 125, 131, 139, 143, 151, 154, 159, 163, 174, 194, 198, 203, 218, 220, 227, 232, 256, 263, 265, 273, 284, 284, 304, 306, 352, 352, 357, 360, 372, 375, 386, 388, 397, 400, 410, 411, 418, 419, 461, 464, 474, 475, 497, 498, 507, 509, 533, 536, 551, 553, 576, 579, 593, 595, 611, 613, 661, 662, 695, 699, 715, 717, 745, 746]}, "(0, ζ, 0)": {"ζ = 0": [0, 0, 0, 105, 105, 106, 111, 115, 115, 119, 120, 125, 129, 136, 142, 152, 158, 168, 220, 225, 228, 230, 242, 252, 262, 271, 292, 293, 296, 298, 300, 309, 319, 324, 326, 350, 376, 383, 385, 386, 386, 389, 408, 448, 468, 470, 473, 473, 483, 485, 499, 500, 503, 505, 523, 541, 543, 546, 546, 551, 583, 592, 627, 657, 671, 681, 695, 699, 699, 700, 701, 761], "ζ = 1/4*": [46, 48, 83, 97, 102, 111, 114, 118, 123, 125, 128, 131, 139, 143, 148, 157, 168, 179, 205, 215, 223, 225, 241, 247, 258, 264, 272, 285, 290, 294, 298, 311, 325, 333, 349, 357, 374, 380, 381, 384, 393, 397, 410, 428, 443, 451, 463, 476, 479, 486, 491, 495, 507, 517, 518, 523, 547, 553, 571, 577, 580, 590, 617, 637, 665, 674, 692, 698, 706, 709, 727, 758], "ζ = 1/2": [78, 81, 84, 87, 114, 116, 120, 122, 123, 131, 137, 141, 151, 153, 160, 167, 172, 195, 198, 204, 211, 220, 226, 243, 246, 257, 268, 276, 285, 289, 304, 307, 351, 353, 356, 357, 371, 373, 388, 389, 396, 399, 412, 413, 417, 420, 459, 462, 473, 474, 498, 499, 507, 510, 533, 535, 552, 554, 575, 578, 594, 595, 610, 612, 662, 664, 697, 698, 713, 717, 745, 747]}, "(0, 0, ζ)": {"ζ = 0": [0, 0, 0, 105, 105, 106, 111, 115, 115, 118, 120, 125, 129, 136, 142, 151, 158, 163, 220, 224, 227, 229, 232, 251, 263, 271, 292, 296, 296, 300, 309, 314, 316, 325, 329, 335, 376, 382, 385, 386, 387, 392, 408, 459, 468, 470, 473, 473, 480, 485, 499, 500, 503, 505, 528, 541, 543, 545, 546, 552, 583, 595, 610, 657, 681, 683, 697, 699, 699, 701, 713, 739], "ζ = 1/4*": [46, 54, 97, 102, 103, 108, 109, 123, 125, 128, 130, 134, 139, 139, 152, 162, 169, 177, 210, 214, 219, 223, 235, 244, 251, 263, 282, 286, 287, 291, 294, 298, 338, 339, 347, 367, 373, 375, 380, 381, 386, 393, 411, 428, 429, 454, 473, 476, 480, 488, 495, 498, 514, 525, 527, 533, 542, 545, 549, 552, 586, 595, 617, 652, 678, 681, 683, 684, 717, 723, 725, 735], "ζ = 1/2": [84, 86, 99, 99, 103, 105, 111, 114, 133, 136, 137, 145, 160, 166, 179, 183, 185, 193, 195, 199, 202, 220, 224, 226, 239, 248, 271, 275, 279, 283, 288, 290, 344, 346, 348, 351, 379, 381, 387, 388, 399, 400, 420, 421, 432, 435, 463, 467, 478, 482, 493, 495, 497, 498, 534, 537, 542, 546, 560, 562, 590, 592, 634, 636, 677, 679, 681, 681, 724, 726, 737, 738]}}, "density_of_states": {"bin_width_cm-1": 40, "percent_of_modes": [0, 2, 9, 9, 7, 7, 6, 6, 4, 8, 6, 6, 7, 4, 6, 3, 3, 5, 3, 1]}, "mean_frequency_cm-1": 368, "mean_frequency_by_element_cm-1": {"Hf": 164, "Zr": 233, "O": 466}, "debye_temperature_of_the_mean_frequency_K": 706, "widest_gap_cm-1": 0, "zero_point_energy_meV_per_atom": 68.5, "vibrational_free_energy_meV_per_atom": {"50 K": 68, "100 K": 67, "200 K": 59, "298 K": 43, "600 K": -40, "1000 K": -206}, "vibrational_entropy_J_per_K_mol_atoms": {"50 K": 1.1, "100 K": 4.3, "200 K": 11.9, "298 K": 18.6, "600 K": 33.4, "1000 K": 45.6}, "isochoric_heat_capacity_J_per_K_mol_atoms": {"50 K": 2.6, "100 K": 7.3, "200 K": 14.7, "298 K": 18.8, "600 K": 23.0, "1000 K": 24.2}, "isochoric_specific_heat_at_298_K_J_per_g_K": 0.283, "mean_on_site_force_constant_N_per_m": {"Hf": 360, "Zr": 350, "O": 227}, "rms_displacement_along_one_axis_at_298_K_Å": {"Hf": 0.053, "Zr": 0.054, "O": 0.068}, "rms_displacement_along_one_axis_at_0_K_Å": {"Hf": 0.026, "Zr": 0.031, "O": 0.052}, "rms_displacement_by_axis_at_298_K_Å": {"Hf": {"a": 0.053, "b": 0.053, "c": 0.052}, "Zr": {"a": 0.057, "b": 0.052, "c": 0.054}, "O": {"a": 0.069, "b": 0.069, "c": 0.067}}}, "ground_state": {"method": "r²SCAN", "program": "dft", "energy_above_hull_meV_per_atom": 20, "magnetic_order": "none"}, "notes_on_the_results": {"notes": ["The zone's boundary is listed only where a wave doubles the cell. The softest mode there has 93% of its kinetic energy on Hf. Hf moves furthest.", "The spectrum has no gap wider than 6 cm⁻¹."]}, "run_times": {"this_property": ["r²SCAN single point, 649 runs: from 10 s (24 atoms, 4×4×4 k-mesh) to 74 s (48 atoms, 32 k-points) on 16 vCPUs, summing to 6.0 h.", "r²SCAN DFPT permittivity and Born charges with their ground state (24 atoms, 48 k-points, further k-points of its own for the field's response): 5 s on one H100 GPU.", "phonopy, phonon spectrum and thermal properties from given force constants (24 atoms): 15 s on 4 vCPUs (AMD EPYC).", "phonopy, phonon density of states from given force constants (24 atoms): 7 s on 4 vCPUs (AMD EPYC).", "phonopy, phonon dispersion from given force constants (24 atoms): 2 s on 4 vCPUs (AMD EPYC).", "Together these used 96 vCPU-hours and 5 s of an H100."]}}